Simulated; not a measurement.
{"formula": "BaZn2Ti2O7", "space_group": "Imm2", "property": "lattice thermal conductivity", "of": {"temperature_K": 300}, "method": {"name": "the phonons' Boltzmann equation by relaxation times, with three-phonon and isotope scattering, and wave-like tunnelling between branches, on forces from r²SCAN", "program": "The DFT code and phono3py 4.13, with our own scripts for the force constants", "known_error": "In our tests near 300 K, some in PBEsol, crystals that were too anharmonic for this method or had imaginary modes came out at 0.3 to 4 times the measured value."}, "notes": ["The crystal is taken as perfectly ordered, and any mixing of its elements on one kind of site, as in a solid solution, would usually lower the conductivity, and greatly if their masses differ widely.", "An element's sites are numbered in the order in which the structure lists them.", "Wavevectors q are in the reciprocal axes of the conventional cell.", "The remaining notes are on the crystal's structure and ground state.", "The gap in r²SCAN is typically 20 to 30% too narrow, by our tests."], "caution": "Some of these results are doubtful; see the notes after them.", "structure": {"cell": {"a": 3.765, "b": 16.279, "c": 4.946}, "sites": [["Ba", "2a", 0, 0, 0], ["Zn", "4d", 0, 0.2658, 0.4761], ["Ti", "4d", 0, 0.3856, 0.9916], ["O", "2b", 0, 0.5, 0.8976], ["O", "4d", 0, 0.1189, 0.4083], ["O", "4d", 0, 0.2683, 0.8793], ["O", "4d", 0, 0.3842, 0.352]], "relaxed_in": "r²SCAN", "starting_structure": "a calculated one from the Alexandria database"}, "values": {"conductivity_W_per_m_K": null}, "ground_state": {"method": "r²SCAN", "program": "dft", "energy_above_hull_meV_per_atom": 59, "magnetic_order": "none"}, "notes_on_the_results": {"notes": ["The conductivity isn't settled, since the fitted force constants give imaginary phonons, among them one of 23i cm⁻¹ at q = (1/2, 0, 1/2) (in the Brillouin zone of Imm2), with 53% of its kinetic energy on O (28% on O2 and 12% on O1) and 37% on Zn, so the crystal may be unstable at 0 K in this method, though the error from the fit or the k-points can be as large in a soft mode.", "With the imaginary modes simply left out, phono3py gives 4.1 W/(m K) at 300 K, as a mean over directions, with principal values from 3.2 to 5.4. That is by relaxation times and tunnelling, and without four-phonon scattering. It may be far off, and counts as no value. In our test in DFT, five real crystals with modes of up to 110i cm⁻¹ came out at 0.3 to 1.9 times their measured conductivities.", "Its harmonic spectrum, by frozen waves, leaves it unsettled whether any mode is imaginary."]}, "run_times": {"this_property": ["Drawing of randomly displaced supercells: 3 s on 4 vCPUs (AMD EPYC).", "r²SCAN single point, 72 runs: from 12 s (48 atoms, 4 k-points) to 36 s (48 atoms, 2×2×2 k-mesh) on 4 vCPUs (Intel Xeon), summing to 25 min.", "r²SCAN single point, 50 runs (60 atoms): from 4 s (2×2×2 k-mesh) to 33 s (10 k-points) on 16 vCPUs, summing to 8.2 min.", "r²SCAN DFPT permittivity and Born charges with their ground state (12 atoms, 64 k-points, further k-points of its own for the field's response): 12 s on 16 vCPUs (Intel Xeon).", "phono3py, harmonic phonons, after a fit of force constants to given forces (12 atoms, 702 q-points): 67 s on 16 vCPUs (AMD EPYC).", "phono3py, phonon Boltzmann transport by relaxation times with three-phonon scattering, after a fit of force constants to given forces (12 atoms, 702 q-points): 3.3 min on 16 vCPUs (AMD EPYC).", "Together these used 5.1 vCPU-hours."]}}